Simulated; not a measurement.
{"formula": "La2PdO2", "space_group": "I4/mmm", "property": "spin–orbit splittings at the band edges", "method": {"name": "r²SCAN with spin–orbit coupling", "program": "dft", "known_error": "In our tests on 11 semiconductors with no atom heavier than tellurium, r²SCAN's split-off energies were typically 5% under the measured ones (in Carrier and Wei, arXiv:cond-mat/0403409), while its gaps are usually too narrow, and its spin splittings have had only one test against measurement (Sakano et al., arXiv:1205.3005)."}, "notes": ["The bands, and so the gap, were made self-consistent with spin–orbit coupling, with no atom moved.", "The crystal has an inversion, which with time reversal keeps every level twofold, so no band's spins are split.", "Coordinates of k are in the reciprocal axes of the conventional cell."], "caution": "The crystal's structure or ground state is in some doubt; see the notes after the results.", "values": {"r²SCAN_gap_without_the_coupling_eV": 0.51, "r²SCAN_gap_with_the_coupling_eV": 0.5, "valence_top_at": "zone-boundary point k = (0.5, 0.5, 0.5)", "conduction_bottom_at": "zone-boundary point k = (0.5, 0, 0.5)", "valence_spin_splitting_meV": 0, "valence_spin_splitting_coefficient_α_eV_Å": 0, "conduction_spin_splitting_meV": 0, "conduction_spin_splitting_coefficient_α_eV_Å": 0}, "structure": {"cell": {"a": 4, "c": 12.913}, "sites": [["La", "4e", 0, 0, 0.3471], ["Pd", "2a", 0, 0, 0], ["O", "4d", 0, 0.5, 0.25]], "relaxed_in": "r²SCAN", "starting_structure": "a calculated one from the Alexandria database"}, "ground_state": {"method": "r²SCAN", "program": "dft", "energy_above_hull_meV_per_atom": 89, "magnetic_order": "none"}, "notes_on_the_results": {"notes": ["Without the coupling, neither edge is a threefold level that lies clear of the other bands, so no split-off energy is given.", "The remaining notes are on the crystal's structure and ground state.", "In our tests on compounds of Rh, Ir, Pd, Pt or Au with oxygen or a halogen, so narrow a gap in r²SCAN was typically 45 to 65% narrower than HSE06's, which may itself be too wide."]}, "run_times": {"this_property": ["r²SCAN+SOC single point with band energies (5 atoms, 147 k-points, with a search for the band edges over many further k-points): 8 s on 16 vCPUs (AMD EPYC)."]}}